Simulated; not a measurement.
{"formula": "CaSn(PO4)2", "space_group": "C2/c", "property": "spin–orbit splittings at the band edges", "method": {"name": "r²SCAN with spin–orbit coupling", "program": "dft", "known_error": "In our tests on 11 semiconductors with no atom heavier than tellurium, r²SCAN's split-off energies were typically 5% under the measured ones (in Carrier and Wei, arXiv:cond-mat/0403409), while its gaps are usually too narrow, and its spin splittings have had only one test against measurement (Sakano et al., arXiv:1205.3005)."}, "notes": ["The bands, and so the gap, were made self-consistent with spin–orbit coupling, with no atom moved.", "The crystal has an inversion, which with time reversal keeps every level twofold, so no band's spins are split.", "Coordinates of k are in the reciprocal axes of the conventional cell.", "The remaining notes are on the crystal's structure and ground state.", "The gap in r²SCAN is typically 20 to 30% too narrow, by our tests."], "structure": {"cell": {"a": 16.221, "b": 5.248, "c": 7.98, "beta": 117.56}, "sites": [["Ca", "4e", 0, 0.6743, 0.25], ["Sn", "4c", 0.25, 0.25, 0], ["P", "8f", 0.1362, 0.2365, 0.2499], ["O", "8f", 0.0437, 0.275, 0.0801], ["O", "8f", 0.1358, 0.0199, 0.8494], ["O", "8f", 0.1515, 0.4622, 0.3896], ["O", "8f", 0.2223, 0.2283, 0.2181]], "relaxed_in": "r²SCAN", "starting_structure": "a guess, made by putting other elements into another crystal's structure, and relaxing or resizing it with learned potentials"}, "values": {"r²SCAN_gap_without_the_coupling_eV": 4.48, "r²SCAN_gap_with_the_coupling_eV": 4.48, "valence_top_at": "zone-boundary point k = (1, 0, 0)", "conduction_bottom_at": "Γ", "valence_spin_splitting_meV": 0, "valence_spin_splitting_coefficient_α_eV_Å": 0, "conduction_spin_splitting_meV": 0, "conduction_spin_splitting_coefficient_α_eV_Å": 0}, "ground_state": {"method": "r²SCAN", "program": "dft", "energy_above_hull_meV_per_atom": 1, "magnetic_order": "none"}, "notes_on_the_results": {"notes": ["Without the coupling, neither edge is a threefold level that lies clear of the other bands, so no split-off energy is given."]}, "run_times": {"this_property": ["r²SCAN+SOC single point with band energies (24 atoms, 36 k-points, with a search for the band edges over many further k-points): 23 s on 16 vCPUs (AMD EPYC)."]}}